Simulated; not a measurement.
{"formula": "W2Ni6Ru", "space_group": "C2/m", "property": "plasma frequency and Fermi velocity", "method": {"name": "r²SCAN", "program": "The DFT code and BoltzTraP2 26.3.1", "known_error": "In our tests on 28 metals, its plasma frequencies missed the measured ones by 13% in the median and were mostly too high, most of all in the magnets Fe and FeSn, at 1.7 and 2.6 times the measured."}, "notes": ["BoltzTraP2 interpolated the bands from 4361 irreducible k-points. The sums over the Fermi surface are at 300 K, without spin–orbit coupling. The plasma frequency is Drude's, unscreened. All electrons are taken to have one mean free path λ, which isn't calculated. Correlations that make electrons heavier are left out."], "structure": {"cell": {"a": 10.818, "b": 3.628, "c": 5.777, "beta": 108.2}, "sites": [["W", "4i", 0.4385, 0, 0.6731], ["Ni", "4i", 0.1111, 0, 0.6653], ["Ni", "4i", 0.225, 0, 0.3378], ["Ni", "4i", 0.3298, 0, 0.0013], ["Ru", "2a", 0, 0, 0]], "relaxed_in": "r²SCAN", "starting_structure": "a calculated one from the Alexandria database"}, "values": {"plasma_frequency_eV": 3.29, "rms_fermi_velocity_1e5_m_per_s": 2.62, "resistivity_times_mean_free_path_1e-16_ohm_m2": 13.2, "lowest_plasma_frequency_eV": 2.94, "highest_plasma_frequency_eV": 3.74, "resistivity_times_mean_free_path_along_best_axis_1e-16_ohm_m2": 10.3, "resistivity_times_mean_free_path_along_worst_axis_1e-16_ohm_m2": 15.7}, "ground_state": {"method": "r²SCAN", "program": "dft", "energy_above_hull_meV_per_atom": 80, "magnetic_order": "none"}, "notes_on_the_results": {"notes": ["The plasma frequency is 3.74 eV at 10° from [10−1], 3.12 along b and 2.94 at 25° from [101], with a root mean square of 3.29. On their own k-mesh, these sums have 0.72 states per eV and atom at the Fermi level.", "The resistivity times λ is 10.3 × 10⁻¹⁶ Ω m² at 19° from [10−1], 14.9 along b and 15.7 at 16° from [101], with a harmonic mean of 13.2."]}, "run_times": {"this_property": ["r²SCAN single point with band energies, 12 runs (9 atoms, 432 k-points): from 10 s (bands at 757 k-points) to 22 s (bands at 320 k-points) on 16 vCPUs, summing to 3.4 min.", "BoltzTraP2, band interpolation and Boltzmann transport, 3 runs (9 atoms, 8 bands): from 3 s (221 irreducible k-points) to 9 s (1,513 irreducible k-points) on 4 vCPUs (AMD EPYC), summing to 16 s.", "BoltzTraP2, band interpolation and Boltzmann transport (9 atoms, 8 bands, 4,361 irreducible k-points): 39 s on 32 vCPUs (AMD EPYC).", "Together these used 75 vCPU-minutes."]}}